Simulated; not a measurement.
{"material": "amorphous As₁₄Se₅₂Te₃₄", "family": "selector and phase-change alloys", "design": {"base": "Se", "second": "As", "second_percent": 14, "third": "Te", "third_percent": 34, "fourth": null, "fourth_percent": 0}, "nominal_atomic_percent": {"As": 14.0, "Se": 52.0, "Te": 34.0}, "method": "One cell of this glass. A learned potential (a NEP) made a melt of about 100 atoms at 1400 K. The DFT code then cooled it on r²SCAN+rVV10's own forces, from 1200 to 300 K at 14 K/ps under 0.3 GPa, at Γ, with large-core PAW datasets, a cutoff of 300 eV, a smearing of 0.15 eV, steps of 10 fs and a loose convergence of the electrons. It then relaxed the atoms and the volume at 0 K, with its usual datasets. One cell's values scatter about the glass's. The load was chosen to bring six trial glasses near their measured densities when a learned potential cooled them. So fast a quench leaves more disorder than a real glass has, and the composition may really crystallise or unmix. The DFT code calculated the cells in r²SCAN+rVV10 at Γ, without spin. A cell counts as relaxed if no force is over 0.15 eV/Å. A learned potential proposes how the ions follow a strain or a field, and directions in which it slides are pinned. That can leave one cell's modulus a fifth too high. The moduli are Voigt's averages, an upper bound. Neighbours are counted within 0.4 Å of the sum of their covalent radii but not across four-membered rings, and their means are over the atoms. The mean bond length averages each kind of bond's median. The formation energy is from the elements' crystals, in the same build and at the same cutoff but on their own k-meshes, with no correction. The electrons' responses are plain r²SCAN's. ε∞ and the Born charges are by perturbation theory, on a shifted 2×2×2 mesh. The spectrum is the DFT code's, of independent electrons on a 2×2×2 mesh, with the empty bands raised by HSE06's shift. Tauc's line is fitted where α is 100,000 to 400,000 per cm. The index is at 1550 nm, from that spectrum alone. The index leaves out the defects' absorption, below the Tauc gap or under 0.25 eV in r²SCAN. From that cut up to the foot of the range of Tauc's fit, or to 0.2 eV above the cut if that is higher, ε₂ is capped by a curve of Tauc's form, (1 − cut/E)², which is scaled to meet the spectrum there, so that ε₂ falls to zero with no step. That shape is a choice. The cut, and the share of ε₂ that the cap keeps, are the whole glass's. A nearly gapless cell's index can be a fifth from the others'. In plain r²SCAN this cell's gap is 0.92 eV at Γ, but 0.77 eV on the spectrum's mesh, so a gap at Γ overstates its band gap.", "check_against_measurements": "None of these values has been checked against measurements.", "atoms_in_the_cell": {"As": 14, "Se": 52, "Te": 34}, "density_g_per_cm3": 4.818, "youngs_modulus_gpa": null, "mean_coordination": 2.14, "mean_bond_length_angstrom": 2.515, "formation_energy_ev_per_atom": 0.051, "static_dielectric_constant": 11.627, "refractive_index": 3.064, "tauc_gap_ev": 1.186, "bulk_modulus_gpa": null, "shear_modulus_gpa": null, "electronic_dielectric_constant": 9.345, "hse06_gap_between_levels_at_gamma_ev": 1.307, "failures": [], "structure_relaxed_by_dft": {"cubic_cell_side_angstrom": 14.846, "positions_angstrom": {"As": [[5.034, 6.394, 1.755], [2.204, 9.585, 13.209], [5.137, 10.184, 3.39], [2.875, 0.192, 2.127], [10.46, 9.41, 3.482], [13.146, 10.442, 10.685], [5.538, 13.959, 11.323], [14.263, 7.326, 8.841], [10.326, 1.799, 5.94], [8.654, 9.928, 12.308], [10.146, 11.902, 11.987], [1.679, 3.903, 6.282], [9.245, 0.279, 10.316], [2.016, 6.471, 11.357]], "Se": [[1.991, 14.442, 4.353], [10.945, 1.951, 10.451], [12.76, 13.664, 6.402], [4.294, 6.262, 14.225], [3.637, 3.37, 7.689], [11.669, 3.473, 7.095], [1.284, 13.79, 0.851], [3.672, 3.965, 14.553], [13.407, 4.353, 11.275], [6.132, 8.61, 1.894], [7.876, 3.621, 9.943], [7.63, 14.771, 5.036], [9.346, 10.553, 1.737], [12.206, 0.634, 13.926], [1.483, 8.793, 11.045], [8.255, 8.801, 4.733], [3.665, 1.082, 7.971], [10.654, 14.494, 7.033], [11.131, 11.418, 9.825], [4.6, 9.246, 12.985], [7.615, 1.46, 8.982], [1.161, 5.732, 9.257], [4.969, 13.763, 2.048], [6.281, 2.615, 2.878], [2.919, 6.7, 2.809], [13.2, 12.235, 14.494], [11.086, 6.435, 13.57], [1.582, 7.719, 14.622], [10.306, 5.675, 4.887], [7.406, 3.926, 14.778], [13.686, 6.233, 6.794], [7.561, 6.53, 14.644], [2.525, 2.97, 11.143], [5.701, 7.591, 9.093], [8.975, 8.814, 6.969], [8.469, 0.879, 12.529], [14.613, 11.185, 8.893], [3.97, 10.766, 9.571], [9.159, 8.563, 10.388], [0.024, 4.994, 1.588], [14.059, 2.075, 14.45], [6.196, 5.783, 7.495], [2.714, 3.275, 4.183], [14.062, 10.5, 1.016], [0.412, 1.884, 6.392], [8.369, 6.451, 3.968], [10.773, 10.066, 13.381], [7.281, 13.745, 12.985], [1.392, 10.742, 4.449], [11.183, 11.102, 4.994], [0.494, 7.206, 5.416], [0.342, 12.826, 4.052]], "Te": [[0.707, 2.821, 2.634], [2.754, 10.641, 2.268], [14.401, 12.232, 12.256], [12.186, 6.271, 10.161], [2.96, 12.515, 7.966], [12.666, 5.683, 3.036], [7.192, 7.036, 11.007], [11.518, 9.035, 6.439], [4.792, 12.358, 5.963], [1.27, 0.706, 13.84], [9.554, 3.409, 1.079], [12.128, 1.828, 4.025], [0.073, 5.614, 12.991], [8.232, 12.519, 3.086], [4.375, 6.296, 4.885], [13.636, 2.321, 8.265], [11.942, 14.284, 2.718], [4.732, 2.938, 12.507], [7.118, 13.321, 7.13], [6.26, 11.704, 10.052], [4.579, 8.967, 5.664], [13.899, 8.327, 14.396], [3.619, 13.068, 12.836], [5.015, 11.31, 14.474], [9.78, 6.865, 0.86], [12.504, 0.153, 11.443], [2.178, 0.705, 10.129], [14.196, 13.712, 8.52], [6.091, 0.863, 0.879], [9.421, 14.452, 1.566], [8.544, 5.051, 7.931], [5.463, 1.358, 4.868], [13.803, 8.142, 3.599], [11.281, 3.794, 13.801]]}}, "notes_on_the_results": {"why_null": "Values of youngs_modulus_gpa, bulk_modulus_gpa and shear_modulus_gpa that aren't known to be sound are left out."}, "run_times": ["melt and quench on a learned NEP in LAMMPS, and an anneal on PET-MAD-S 1.6, of which only 4 hot melts are used here, 6 runs (100 atoms): 955 to 1,191 s each on 4 vCPUs (AMD EPYC).", "r²SCAN+rVV10 dynamics in the DFT code, for one of a quench's four stages, 16 runs (100 atoms): 163 to 266 s each on one H100.", "r²SCAN+rVV10 relaxation, 4 runs (100 atoms): 150 to 432 s each on 8 vCPUs (AMD EPYC, Intel Xeon).", "r²SCAN optical spectrum and HSE06 levels in the DFT code, 4 runs (100 atoms): 137 to 323 s each on 16 vCPUs (AMD EPYC, Intel Xeon).", "r²SCAN+rVV10 elastic constants in the DFT code, with the ions' moves proposed by the learned potential PET-MAD-S 1.6, 4 runs (100 atoms): 309 to 733 s each on 16 vCPUs (AMD EPYC, Intel Xeon).", "r²SCAN response to a field in the DFT code, 4 runs (100 atoms): 22 to 32 s each on one H100.", "r²SCAN+rVV10 force constants in the DFT code, along moves proposed by the learned potential PET-MAD-S 1.6, 4 runs (100 atoms): 139 to 375 s each on 16 vCPUs (AMD EPYC, Intel Xeon)."]}